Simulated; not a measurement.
{"formula": "Ir3Cu", "space_group": "C2/m", "property": "Mössbauer parameters", "of": {"nucleus": "193Ir"}, "method": {"name": "r²SCAN", "program": "dft", "known_error": "These runs use's own PAW data, which differ from the ground state's."}, "notes": ["Spin–orbit coupling is left out, which can move the gradients at and beside Ir. In our tests it moved some heavy elements' by next to nothing, and Bi's in Bi₂Se₃ by over half.", "The line was fitted to shifts from −2.26 to +0.26 mm/s, so one outside that range may be further off."], "values": {"sites": {"Ir1": {"isomer_shift_mm_per_s": 0.02, "quadrupole_splitting_mm_per_s": 1.62, "Vzz_1e21_V_per_m2": 9.99, "asymmetry": 0.58, "Vzz_axis": "at 31° to its shortest bond (to Ir)"}, "Ir2": {"isomer_shift_mm_per_s": 0.31, "quadrupole_splitting_mm_per_s": 0.65, "Vzz_1e21_V_per_m2": 4.17, "asymmetry": 0.26, "Vzz_axis": "at 33° to its shortest bond (to Cu)"}}, "mean_isomer_shift_mm_per_s": 0.21}, "structure": {"cell": {"a": 8.834, "b": 2.711, "c": 4.636, "beta": 99.97}, "sites": [["Ir", "2a", 0, 0, 0], ["Ir", "4i", 0.2525, 0, 0.7478], ["Cu", "2d", 0, 0.5, 0.5]], "relaxed_in": "r²SCAN", "starting_structure": "a calculated one from the Alexandria database"}, "ground_state": {"method": "r²SCAN", "program": "dft", "energy_above_hull_meV_per_atom": 55, "magnetic_order": "none"}, "notes_on_the_results": {"notes": ["The parameters are for atoms at rest. Velocities are for the γ ray of 73 keV. The splitting has the sign of eQVzz, for the ground level's tabulated quadrupole moment Q of +751 mb (Stone, IAEA, INDC(NDS)-0833, 2021). A site's number counts its element's sites in the structure's order.", "By Löwdin's projections in the DFT code, Ir1's d orbitals hold 7.93 electrons, and dxy + dx²−y² − (dxz + dyz)/2 − dz² is +0.31, with z along the axis of Vzz; Ir2's d orbitals hold 7.92 electrons, and dxy + dx²−y² − (dxz + dyz)/2 − dz² is −0.10, with z along the axis of Vzz. These counts move charge from anions to cations, so they compare only between sites with like neighbours, and to about 0.03 electron. A positive imbalance makes Vzz more positive, but uneven p orbitals, which aren't counted, often outweigh it.", "The isomer shift is against Ir metal, from the density at the nucleus by a straight line that is fitted to the measured shifts of 7 sites. So few sites make the known error itself unsure, and five of them are complex ions, which we calculated in salts of our own choice."]}, "run_times": {"this_property": ["r²SCAN single point with electric field gradients (4 atoms, 19,000 k-points): 95 s on 16 vCPUs (Intel Xeon).", "r²SCAN single point with electric field gradients on a coarser k-mesh as a check (4 atoms, 7,776 k-points): 68 s on 4 vCPUs (Intel Xeon).", "r²SCAN single point (4 atoms, 3,960 k-points): 33 s on 16 vCPUs (Intel Xeon).", "Together these used 39 vCPU-minutes."]}}